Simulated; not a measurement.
{"formula": "Ce4N2S3", "space_group": "C2/m", "property": "magnetic ground state among collinear orders", "method": {"name": "r²SCAN", "program": "dft", "known_error": "On compounds of Ce, Yb and the actinides in our tests, it told rightly whether a magnet has a net moment or is an antiferromagnet in 29 of 41, and gave moments to 30 of 43 that have no magnetic order. Its competing phases and elements may have used any of our builds. Put on one zero, their energies agreed within 0.13 meV per atom in nine of ten, but about one magnetic run in fifty ended in another state."}, "notes": ["The moments are spins alone, and a site's is that within a sphere whose radius is about 0.4 of its atom's shortest bond.", "A label such as Ce1 counts that element's sites, in the structure's order.", "The polarisation is averaged over about 0.1 eV.", "r²SCAN leaves the 4f electron of trivalent Ce at the Fermi level, which can make an insulator a metal. A partly filled 4f shell has several states in r²SCAN, and a calculation can end in one that is up to 0.1 eV per atom above the lowest.", "r²SCAN can give a metal moments that are too large, or that the real one lacks, and can choose the wrong order.", "The moment on Ce is the spin alone, without the orbital moment, which opposes the spin and is usually larger."], "caution": "Some of these results are doubtful; see the notes after them.", "structure": {"cell": {"a": 13.535, "b": 4.002, "c": 10.437, "beta": 130.76}, "sites": [["Ce", "4i", 0.2511, 0, 0.3571], ["Ce", "4i", 0.4355, 0, 0.1379], ["N", "4i", 0.3497, 0, 0.6392], ["S", "2a", 0, 0, 0], ["S", "4i", 0.1645, 0, 0.7739]], "relaxed_in": "r²SCAN", "starting_structure": "a calculated one, made by putting other elements into a structure from the Materials Project or the Crystallography Open Database and relaxing it with the learned potential PET-OMat"}, "values": {"magnetic_order": "ferromagnetic", "kind_of_order_is_decided_in_this_method": false, "net_moment_μB_per_formula_unit": 3.85, "magnetisation_T": 0.21, "site_moments_μB": {"Ce1": 0.81, "Ce2": 0.91, "N": -0.04}, "spin_polarisation_at_fermi_level_percent": 84, "list_of_orders": [{"order": "parallel spins", "energy_meV_per_magnetic_atom": 0}, {"order": "spins opposed in half of the Ce1–Ce1 pairs at 3.63 Å, none of the Ce1–Ce2 pairs at 4.07 Å, all of the Ce2–Ce2 pairs at 5.79 Å, all of the Ce1–Ce2 pairs at 5.90 Å and all of the Ce1–Ce1 pairs at 5.95 Å", "energy_meV_per_magnetic_atom": 1.2}, {"order": "spins opposed in all of the Ce1–Ce1 pairs at 3.63 Å, none of the Ce1–Ce2 pairs at 4.07 Å, none of the Ce2–Ce2 pairs at 5.79 Å, none of the Ce1–Ce2 pairs at 5.90 Å and none of the Ce1–Ce1 pairs at 5.95 Å", "energy_meV_per_magnetic_atom": 1.3}]}, "ground_state": {"method": "r²SCAN", "program": "dft", "energy_above_hull_meV_per_atom": 0}, "notes_on_the_results": {"notes": ["By their coarse meshes of k-points, the list's energies can be several meV off.", "The magnetic order is undecided, since the lowest states are too close to rank with confidence. One of them has opposed spins and no net moment, and the values are for another. The pairs that S bridges at over 140° are Ce–S–Ce at 5.82 to 5.97 Å (174 to 180°).", "This is the lowest state found from 27 collinear starts. The list's distances and energies, per Ce, are from rougher runs with fewer k-points, on the structure relaxed from parallel spins. With the two compared states relaxed and with the full k-points, the best other state lies 1.2 meV per Ce higher. The list leaves out further states, from +1.9 up.", "It isn't a half-metal: the minority spin has a gap of 1.84 eV, but the Fermi level lies 0.20 eV above it."]}}